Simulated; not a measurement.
{"material": "LaTe on GaSb(001)", "family": "metallic compounds on III–V and II–VI semiconductors", "design": {"semiconductor": "GaSb", "face": "(001)", "contact": "LaTe"}, "name": "LaTe on GaSb(001)", "semiconductor": "GaSb", "semiconductor_face": "(001)", "contact": "LaTe", "contact_structure": "relaxed from COD 4344351", "contact_space_group": "Fm-3m", "spin": "none, so any magnetic order is left out", "terminating_element": null, "segregated_element": null, "method": "Periodic cells of alternating semiconductor and contact, each with two interfaces and its own orientation of the contact, which takes the strain. The learned potential PET-MAD chose each cell's endings and arrangement. Our DFT code then relaxed all but the semiconductor's middle in r²SCAN (PAW, 480 eV). A barrier joins r²SCAN's Fermi level to the bulk's HSE06 band edges through the electrostatic potential in that middle, with spin–orbit coupling in the valence edge. It and the interface energy are means of the cell's two interfaces. The interface energy is against the bulk semiconductor and the strained contact, whose strain energy is the learned potential's, at the chemical potentials given, which are in the middle of any range that is left free, and against the pure element for any added atoms. That with no reservoir has each cell at the potentials that favour it least, of those that the two crystals allow. A relaxation has settled once its forces are under 0.12 eV/Å and the next step promises under 0.03 eV, or once they are under 0.35 eV/Å and two steps have gained under 0.03 eV.", "check_against_measurements": {"summary": "This method failed its comparison with measurements on such contacts. Against 47 published barriers of cleanly laid contacts on III–V crystals, nearly all pure metals and two on an antimony-covered face, it was 0.30 eV off (root mean square), and 0.19 eV too low on average. The difference between two contacts on one crystal was 0.22 eV off, which is worse than the 0.17 eV of predicting none, though the difference between two semiconductors under one metal did beat that. These compounds, the ordered alloys and interface energies are unchecked. So these values are this method's, and aren't known to be a real contact's.", "properties": {}}, "notes": ["every interface is clean and at 0 K; the search lets the outer 3 to 4 Å of each crystal mix, which for a reactive metal can take up most or all of the contact, as that may be only 11 Å thick", "the search is short and can miss the lowest arrangement, and the barriers have no image lowering or band bending", "the k-mesh is shifted to leave out the zone's centre, so states at a band's very edge aren't sampled; a negative barrier means that the Fermi level lies in the band, and its size is rough", "VASP supplied the band edges' small steps from the k-mesh to the true extrema, and the spin–orbit shift"], "caution": "Some of these results are doubtful; see the notes after them.", "electron_barrier_eV": 0.52, "hole_barrier_eV": 0.02, "hse06_band_gap_eV": 0.54, "interface_energy_J_per_m2": -0.06, "interface_energy_with_no_reservoir_J_per_m2": 0.43, "values_are": "means over the cells", "cells_without_a_result": 0, "barrier_standard_error_eV": 0.25, "barrier_standard_error_is": "from the difference between a cell's two interfaces", "chemical_potentials_against_the_elements_eV": {"Ga": -0.23, "Sb": -0.23, "La": -1.84, "Te": -1.84}, "cells": [{"contact_face": "(100)", "contact_strains_percent": [-5.6, -5.6], "area_angstrom2": 37.6, "formula": "Ga15La10Sb17Te9", "electron_barrier_eV": 0.52, "hole_barrier_eV": 0.02, "interface_energy_J_per_m2": -0.06, "rough_electron_barriers_at_the_semiconductors_upper_and_lower_faces_from_the_field_in_its_middle_eV": [0.26, 0.77], "k_mesh": [4, 4, 1], "largest_force_eV_per_angstrom": 0.072, "relaxation_settled": true, "thickest_mixed_layer_angstrom": 1.1, "contact_atoms": 19, "contact_atoms_over_3.6_angstrom_from_the_semiconductors": 13, "structure_from_the_learned_potential": {"lattice_angstrom": [[4.336, 4.336, 0.0], [-4.336, 4.336, 0.0], [2.162, 2.175, 41.646]], "species": ["Te", "Te", "La", "La", "Sb", "Sb", "Ga", "Ga", "Sb", "Sb", "Ga", "Ga", "Sb", "Sb", "Ga", "Ga", "Sb", "Sb", "Ga", "Ga", "Sb", "Sb", "Ga", "Ga", "Sb", "Sb", "Ga", "Ga", "Sb", "Sb", "Ga", "Ga", "Sb", "Sb", "Ga", "La", "La", "Sb", "Te", "La", "La", "Te", "Te", "La", "La", "Te", "Te", "La", "La", "Te", "Te"], "cartesian_positions_angstrom": [[2.179, 2.177, -16.448], [-2.157, 2.176, -16.447], [0.01, 4.347, -15.503], [0.011, 0.01, -15.503], [0.004, 6.521, -13.049], [0.002, 2.185, -13.05], [2.171, 2.175, -11.534], [-2.164, 2.174, -11.53], [-2.166, 4.345, -9.973], [2.171, 4.34, -9.973], [0.002, 4.339, -8.451], [-4.334, 4.34, -8.45], [0.002, 2.171, -6.897], [-0.001, 6.507, -6.898], [-2.168, 2.168, -5.366], [2.168, 2.168, -5.366], [-2.168, 4.336, -3.833], [2.168, 4.336, -3.833], [0.0, 0.0, -2.3], [0.0, 4.336, -2.3], [0.0, 2.168, -0.766], [0.0, 6.504, -0.766], [-2.168, 2.168, 0.766], [2.168, 2.168, 0.766], [-2.168, 4.336, 2.3], [2.168, 4.336, 2.3], [0.0, 0.0, 3.833], [0.0, 4.336, 3.833], [0.0, 2.168, 5.366], [0.0, 6.504, 5.366], [-2.189, 2.16, 6.899], [2.189, 2.161, 6.898], [1.935, 4.322, 8.479], [-1.932, 4.323, 8.477], [0.002, 0.874, 9.254], [2.145, 2.169, 11.078], [-2.142, 2.169, 11.08], [-0.0, 4.349, 12.108], [0.0, 8.638, 12.157], [0.007, 4.354, 15.197], [0.005, 8.691, 15.35], [-2.161, 6.52, 15.672], [2.175, 6.521, 15.671], [2.174, 6.514, 19.007], [-2.164, 6.514, 19.007], [0.006, 8.681, 18.661], [0.005, 4.348, 18.643], [0.004, 4.347, 21.946], [0.004, 8.683, 21.944], [-2.163, 6.516, 22.309], [2.173, 6.516, 22.309]]}, "structure_relaxed_in_r2scan": {"lattice_angstrom": [[4.336, 4.336, 0.0], [-4.336, 4.336, 0.0], [2.168, 2.189, 41.518]], "species": ["Te", "Te", "La", "La", "Sb", "Sb", "Ga", "Ga", "Sb", "Sb", "Ga", "Ga", "Sb", "Sb", "Ga", "Ga", "Sb", "Sb", "Ga", "Ga", "Sb", "Sb", "Ga", "Ga", "Sb", "Sb", "Ga", "Ga", "Sb", "Sb", "Ga", "Ga", "Sb", "Sb", "Ga", "La", "La", "Sb", "Te", "La", "La", "Te", "Te", "La", "La", "Te", "Te", "La", "La", "Te", "Te"], "cartesian_positions_angstrom": [[2.172, 2.171, -16.407], [-2.164, 2.171, -16.413], [0.004, 4.339, -15.389], [0.004, 0.003, -15.389], [-0.0, 6.507, -12.984], [-0.0, 2.171, -12.984], [2.168, 2.169, -11.486], [-2.168, 2.169, -11.485], [-2.167, 4.336, -9.923], [2.169, 4.337, -9.923], [0.0, 4.337, -8.414], [-4.336, 4.337, -8.415], [-0.0, 2.169, -6.88], [0.001, 6.505, -6.88], [-2.168, 2.168, -5.366], [2.168, 2.168, -5.366], [-2.168, 4.336, -3.833], [2.168, 4.336, -3.833], [0.0, 0.0, -2.3], [0.0, 4.336, -2.3], [0.0, 2.168, -0.766], [0.0, 6.504, -0.766], [-2.168, 2.168, 0.766], [2.168, 2.168, 0.766], [-2.168, 4.336, 2.3], [2.168, 4.336, 2.3], [0.0, 0.0, 3.833], [0.0, 4.336, 3.833], [0.0, 2.168, 5.366], [0.0, 6.504, 5.366], [-2.195, 2.161, 6.884], [2.195, 2.161, 6.884], [1.933, 4.317, 8.458], [-1.932, 4.316, 8.458], [0.001, 0.988, 9.12], [2.128, 2.225, 11.006], [-2.126, 2.225, 11.006], [0.001, 4.403, 12.111], [0.001, 8.691, 12.098], [0.004, 4.376, 15.255], [0.004, 8.708, 15.478], [-2.166, 6.542, 15.397], [2.174, 6.541, 15.397], [2.177, 6.534, 18.87], [-2.168, 6.534, 18.87], [0.005, 8.698, 18.61], [0.004, 4.369, 18.571], [0.004, 4.36, 21.789], [0.004, 8.701, 21.796], [-2.162, 6.53, 22.25], [2.17, 6.53, 22.25]]}}], "notes_on_the_results": {"notes": ["in cell 1 the two interfaces together are rich in the semiconductor's anions, as the search could choose among a face's endings and add atoms; a real contact with fewer to draw on could have another barrier", "at hole barriers under −0.07 eV the Fermi level is inside r²SCAN's own valence band, whose holes may hold the barrier up", "a negative interface energy may mean that the two crystals gain by reacting, or may come from where a free chemical potential was put in its range. The barrier is that of the arrangements found, and another search could give a different one", "the search could add or remove atoms at the chemical potentials given, as if from a reservoir, and the interface energy includes what that gained; had the two crystals been their only source, with pure elements left over, the same cells would give 0.43 J/m², or less if those elements reacted in turn", "the calculated gap is 0.2 to 0.4 eV narrower than the measured one"]}, "run_times": ["structure search with the learned potential PET-MAD (51 atoms): 308 s on 16 vCPUs (AMD EPYC).", "r²SCAN relaxation in our DFT code (51 atoms): 112 s on 16 vCPUs (Intel Xeon).", "r²SCAN single point in our DFT code (51 atoms): 249 s on 16 vCPUs (Intel Xeon)."]}